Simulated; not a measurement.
{"series": "The residual resistivity of ZrSi (CrB type) with defects, about 6 for each 100 of all the crystal's sites", "what_changes": "the defect", "about": "These values are gathered from the members' own records, and the series may have further members that aren't given here. A pair of members is compared in the methods that have both. The methods disagree on it if two put it in opposite orders, each by more than any stated margin, and it's otherwise too close to tell if one is within that margin. Signs are counted likewise. A percentage is null where the mean size is within the margin. Agreement between methods doesn't show that they're right.", "quantities": [{"quantity": "the residual resistivity, in µΩ·cm", "methods_and_checks": ["The Kubo–Greenwood formula on plane-wave DFT in VASP, with our own extrapolation from an added scattering rate η to none, in three random supercells of about 200 sites, with their atoms at rest after relaxations by a learned potential and then PBEsol. The cells' scatter leaves a value unsure by several per cent or more, in all the methods alike, so close members' order is unsure. We didn't calculate whether a crystal would hold so much disorder. We compared about 680 of our results with about 3 defects for each 100 sites, in PBEsol, with the dilute limit by another method and program, which they needn't match exactly. In hosts with ample carriers, about 530 defects with no spin gave a median of 0.99 times that limit, with four fifths between 0.78 and 1.22 times, and all between 0.3 and 2.5. Another 70 weak scatterers, whose limit is under 5 µΩ·cm, gave 0.8 to 2.3 times, and 34 that were run with spin 0.2 to 1.9. In semimetals and other hosts with few carriers, 46 gave 0.1 to 3.3 times. That leaves out the cases that we call unresolved and ten whose guests lay in another place, and no larger amount was compared. The functionals share these errors, so their spread is no bound on them. This method narrowly passed its lab check on crystals. r²SCAN (or PBEsol, for three with moments) was off by a factor of 1.32 on average, where our limit for passing is 1.35, against the measured residual resistivities of 21 crystals with 2 to 26% of vacancies or solutes. It gave 0.6 to 1.3 times the measured value, but 3.5 times for one nitride whose perfect crystal is unstable. It put in the right order all ten pairs that differ only in amount, and whose measured values differ by over 20%. None had interstitials or exchanged atoms, and none was of NiAl, TiN, Ru, Mo, Rh or Ir."], "members": [{"member": "Si on sites of Zr", "note": "In the relaxation up to 13 of a cell's atoms on sites moved by over 0.6 Å, so many of its defects may have changed their form, and the name says only how they began. A relaxation stopped early, with forces of up to 0.11 eV/Å and pressures of up to 0.1 GPa.", "r²SCAN": 147.0, "PBEsol": 146.0, "LDA": 147.0}, {"member": "Zr on sites of Si", "r²SCAN": 172.0, "PBEsol": 167.0, "LDA": 166.0}, {"member": "vacancies on sites of Si", "r²SCAN": 150.0, "PBEsol": 150.0, "LDA": 149.0}, {"member": "vacancies on sites of Zr", "r²SCAN": 189.0, "PBEsol": 186.0, "LDA": 186.0}], "agreement": {"margin": 2.0, "all methods": {"on_each_member's_sign": {"agree": 4, "disagree": 0}, "on_each_pair's_order": {"agree": 5, "disagree": 0, "too_close_to_tell": 1}}, "PBEsol against r²SCAN": {"on_each_member's_sign": {"agree": 4, "disagree": 0}, "on_each_pair's_order": {"agree": 6, "disagree": 0}, "mean_difference": -2.25, "mean_absolute_difference_as_percent_of_the_mean_size": 1.4, "mean_absolute_difference_in_changes_between_members_as_percent_of_their_mean_size": 11.5}, "LDA against r²SCAN": {"on_each_member's_sign": {"agree": 4, "disagree": 0}, "on_each_pair's_order": {"agree": 5, "disagree": 0, "too_close_to_tell": 1}, "mean_difference": -2.5, "mean_absolute_difference_as_percent_of_the_mean_size": 1.5, "mean_absolute_difference_in_changes_between_members_as_percent_of_their_mean_size": 13.5}}}]}